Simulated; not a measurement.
{"material": "amorphous Si₁O₁.₄₅N₀.₃₆ on 3C-SiC", "family": "amorphous insulators on silicon, germanium and other cubic channels", "design": {"channel": "3C-SiC", "host": "Si", "guest": "Si", "share": 0.4, "nitrogen": 0.2}, "what": "one periodic stack of amorphous Si₁O₁.₄₅N₀.₃₆ and 3C-SiC(001), with two interfaces", "formula": "C60N16O64Si104", "method": "A stack is periodic, with two abrupt interfaces on 3C-SiC(001), and has no native oxide, interlayer, hydrogen or fixed charge. Both of the channel's faces end in Si. The insulator has just enough extra anions to take the electrons of the faces' cut bonds. The insulator was melted and quenched between the faces by the learned potential PET-MAD, with every mass set to 25 u, under restraints that keep the channel whole, its back bonds free of anions, the anions apart and the film unpolarised. Then r²SCAN relaxed it for up to about eight steps at one k-point, with the channel's inner planes held, and lined up the two sides by the potentials at their atoms. The insulator's edges are medians over 6 cells of the glass alone, which PET-MAD quenched and r²SCAN relaxed. They are from PBE0 with 1/ε∞ of exact exchange, in one snapshot of PET-MAD's zero-point and 300 K vibrations. The channel's edges are HSE06's at r²SCAN's lattice, with the valence edge raised as spin–orbit coupling raises r²SCAN's. The code is our DFT code, but for the channel's lattice and spin–orbit shift and the glass's ε∞, which are VASP's.", "check_against_measurements": {"summary": "This method failed its check, against internal photoemission from one group on 12 channels and photoemission from seven groups on silicon. Between channels, a change in the insulator's conduction edge over the channel's valence edge was 0.68 eV off (root mean square), where 0.5 was allowed and predicting no change gives 0.70. A change of insulator was 0.69 eV off for electrons, against 0.64, and 0.87 for holes, against 0.92. Without silica, both were about twice as far off as predicting no change. Against internal photoemission, the conduction edges of insulators other than silica lay 0.5 eV too low on silicon, on average, and 0.5 eV too high on germanium. Barriers for holes were 0.7 eV too high on average, and Al₂O₃'s and HfO₂'s on silicon 0.9 to 2.3 eV too high. Nine of the alloy channels weren't compared, SiGe among them. The channel's gap, which the barrier for electrons subtracts, is unchecked, as are the density, the permittivity and the bonds.", "properties": {}}, "caveats": ["The potential feels no long-range field, and it sets where the ions near the interface end up, and so the interface's dipole. Melting eight pairs again in r²SCAN moved their mean barriers by up to 0.7 eV, and the standard errors leave that out.", "A stack has a gap if r²SCAN gives it over 0.3 eV at its one k-point. The others are averaged in, and the mean is unsound if they are the majority.", "By our own rule, a cell is partly crystallised if its cations' strongest Bragg peak is over half a perfect crystal's. Glassy ones have 0.15 to 0.4 of it, and some lie between.", "The hybrid's gaps of these glasses can miss those of real films by about 2 eV either way. Silica's is 9.9 eV against a measured 8.9 (Afanas'ev and Stesmans, 2000)."], "against_photoemission": "This very pair wasn't compared. In the check's SiO₂ on 3C-SiC, the insulator's conduction edge over the channel's valence edge is within 0.1 eV of one group's measured value, and the barrier for holes is 1.09 eV above what follows from that group's gap of the insulator. Nitrogen moves the valence edge, and this design may miss by another amount.", "this_stack": {"electron_barrier_ev": 4.832, "hole_barrier_ev": 0.334, "r2scan_gap_at_one_k_point_ev": 0.698}, "mean_of_all_stacks": {"electron_barrier_ev": 3.567, "hole_barrier_ev": 1.606, "percent_with_a_gap": 80.0}, "partly_crystallised": false, "strongest_bragg_peak_of_the_cations": 0.292, "mean_atom_of_the_channel_faces": {"bonds_to_insulator_anions": 2.0, "bonds_to_insulator_cations": 0.0, "bonds_along_the_face": 0.0, "share_with_under_four_bonds": 0.0}, "largest_force_left_ev_angstrom": 0.044, "quench_ps": 13.8, "structure_from_learned_potential": {"lattice_angstrom": [[8.708, 4.354, 0.0], [-4.354, 8.708, 0.0], [0.0, 0.0, 29.995]], "sites_fractional": [["Si", 0.0203, 0.0251, 0.4402], ["Si", 0.3092, 0.1041, 0.4315], ["Si", 0.1695, 0.3919, 0.437], ["Si", 0.5273, 0.5127, 0.438], ["Si", 0.3855, 0.7978, 0.4327], ["Si", 0.6707, 0.8843, 0.4393], ["Si", 0.6037, 0.2066, 0.4354], ["Si", 0.8883, 0.302, 0.4295], ["Si", 0.8205, 0.6071, 0.4314], ["Si", 0.1024, 0.7042, 0.4332], ["C", 0.2482, 0.2557, 0.3994], ["C", 0.3485, 0.9498, 0.3972], ["C", 0.4524, 0.6473, 0.4004], ["C", 0.5519, 0.3573, 0.4008], ["C", 0.6553, 0.048, 0.403], ["C", 0.7458, 0.7519, 0.4002], ["C", 0.8515, 0.4558, 0.3954], ["C", 0.9497, 0.1507, 0.3982], ["C", 0.0471, 0.8606, 0.4022], ["C", 0.1502, 0.5488, 0.3998], ["Si", 0.1, 0.201, 0.362], ["Si", 0.1972, 0.9021, 0.3625], ["Si", 0.3009, 0.596, 0.3633], ["Si", 0.3993, 0.305, 0.3635], ["Si", 0.5018, 0.0001, 0.363], ["Si", 0.5997, 0.6995, 0.3622], ["Si", 0.7, 0.4025, 0.3616], ["Si", 0.801, 0.0961, 0.3634], ["Si", 0.8993, 0.8056, 0.364], ["Si", 0.003, 0.5013, 0.3611], ["C", 0.15, 0.05, 0.3266], ["C", 0.45, 0.15, 0.3266], ["C", 0.35, 0.45, 0.3266], ["C", 0.65, 0.55, 0.3266], ["C", 0.55, 0.85, 0.3266], ["C", 0.85, 0.95, 0.3266], ["C", 0.75, 0.25, 0.3266], ["C", 0.05, 0.35, 0.3266], ["C", 0.95, 0.65, 0.3266], ["C", 0.25, 0.75, 0.3266], ["Si", 0.0, 0.0, 0.2903], ["Si", 0.3, 0.1, 0.2903], ["Si", 0.2, 0.4, 0.2903], ["Si", 0.5, 0.5, 0.2903], ["Si", 0.4, 0.8, 0.2903], ["Si", 0.7, 0.9, 0.2903], ["Si", 0.6, 0.2, 0.2903], ["Si", 0.9, 0.3, 0.2903], ["Si", 0.8, 0.6, 0.2903], ["Si", 0.1, 0.7, 0.2903], ["C", 0.25, 0.25, 0.254], ["C", 0.35, 0.95, 0.254], ["C", 0.45, 0.65, 0.254], ["C", 0.55, 0.35, 0.254], ["C", 0.65, 0.05, 0.254], ["C", 0.75, 0.75, 0.254], ["C", 0.85, 0.45, 0.254], ["C", 0.95, 0.15, 0.254], ["C", 0.05, 0.85, 0.254], ["C", 0.15, 0.55, 0.254], ["Si", 0.1, 0.2, 0.2177], ["Si", 0.2, 0.9, 0.2177], ["Si", 0.3, 0.6, 0.2177], ["Si", 0.4, 0.3, 0.2177], ["Si", 0.5, 1.0, 0.2177], ["Si", 0.6, 0.7, 0.2177], ["Si", 0.7, 0.4, 0.2177], ["Si", 0.8, 0.1, 0.2177], ["Si", 0.9, 0.8, 0.2177], ["Si", 1.0, 0.5, 0.2177], ["C", 0.15, 0.05, 0.1815], ["C", 0.45, 0.15, 0.1815], ["C", 0.35, 0.45, 0.1815], ["C", 0.65, 0.55, 0.1815], ["C", 0.55, 0.85, 0.1815], ["C", 0.85, 0.95, 0.1815], ["C", 0.75, 0.25, 0.1815], ["C", 0.05, 0.35, 0.1815], ["C", 0.95, 0.65, 0.1815], ["C", 0.25, 0.75, 0.1815], ["Si", 0.0, 0.0, 0.1452], ["Si", 0.3, 0.1, 0.1452], ["Si", 0.2, 0.4, 0.1452], ["Si", 0.5, 0.5, 0.1452], ["Si", 0.4, 0.8, 0.1452], ["Si", 0.7, 0.9, 0.1452], ["Si", 0.6, 0.2, 0.1452], ["Si", 0.9, 0.3, 0.1452], ["Si", 0.8, 0.6, 0.1452], ["Si", 0.1, 0.7, 0.1452], ["C", 0.25, 0.25, 0.1089], ["C", 0.35, 0.95, 0.1089], ["C", 0.45, 0.65, 0.1089], ["C", 0.55, 0.35, 0.1089], ["C", 0.65, 0.05, 0.1089], ["C", 0.75, 0.75, 0.1089], ["C", 0.85, 0.45, 0.1089], ["C", 0.95, 0.15, 0.1089], ["C", 0.05, 0.85, 0.1089], ["C", 0.15, 0.55, 0.1089], ["Si", 0.0984, 0.1968, 0.0734], ["Si", 0.195, 0.8969, 0.0714], ["Si", 0.3011, 0.5963, 0.073], ["Si", 0.4029, 0.296, 0.0733], ["Si", 0.5017, 0.9974, 0.0728], ["Si", 0.6001, 0.6994, 0.072], ["Si", 0.6977, 0.4029, 0.0725], ["Si", 0.798, 0.1031, 0.0727], ["Si", 0.9016, 0.8036, 0.0717], ["Si", 0.0, 0.5005, 0.0745], ["C", 0.1415, 0.0457, 0.0341], ["C", 0.4501, 0.145, 0.0366], ["C", 0.3544, 0.4459, 0.0368], ["C", 0.6488, 0.5513, 0.0338], ["C", 0.5523, 0.8481, 0.0349], ["C", 0.8489, 0.9566, 0.035], ["C", 0.7448, 0.2549, 0.0362], ["C", 0.049, 0.3513, 0.0389], ["C", 0.9515, 0.6469, 0.0364], ["C", 0.2469, 0.7424, 0.0342], ["Si", 0.9812, 0.033, 0.9962], ["Si", 0.2994, 0.0894, 0.0024], ["Si", 0.2065, 0.3758, 0.006], ["Si", 0.4991, 0.4964, 0.9973], ["Si", 0.3998, 0.7986, 0.0006], ["Si", 0.7018, 0.9031, 0.9986], ["Si", 0.5977, 0.1968, 0.9997], ["Si", 0.8941, 0.318, 0.0031], ["Si", 0.8006, 0.6055, 0.9991], ["Si", 0.104, 0.6665, 0.0001], ["Si", 0.9456, 0.4031, 0.8537], ["O", 0.2251, 0.3729, 0.7458], ["O", 0.4632, 0.5048, 0.4871], ["O", 0.6974, 0.8243, 0.6117], ["Si", 0.9526, 0.812, 0.8274], ["O", 0.3123, 0.1033, 0.7436], ["O", 0.0527, 0.7154, 0.9517], ["O", 0.9537, 0.195, 0.6204], ["Si", 0.562, 0.5547, 0.7592], ["Si", 0.9259, 0.583, 0.5777], ["Si", 0.0042, 0.1119, 0.8311], ["O", 0.3518, 0.004, 0.8372], ["O", 0.5126, 0.626, 0.6323], ["Si", 0.2661, 0.5091, 0.7158], ["Si", 0.3856, 0.6552, 0.5803], ["N", 0.6265, 0.7173, 0.7442], ["N", 0.0775, 0.1642, 0.7817], ["O", 0.5199, 0.844, 0.4608], ["Si", 0.5658, 0.2117, 0.5458], ["O", 0.324, 0.4069, 0.9145], ["O", 0.8453, 0.9909, 0.5665], ["O", 0.4723, 0.8282, 0.8956], ["N", 0.5345, 0.3367, 0.9675], ["O", 0.1251, 0.0888, 0.8693], ["Si", 0.8543, 0.8834, 0.6083], ["O", 0.3452, 0.9446, 0.9763], ["O", 0.4549, 0.1494, 0.4549], ["O", 0.1102, 0.7922, 0.8118], ["O", 0.6922, 0.5489, 0.4652], ["N", 0.821, 0.2191, 0.7062], ["O", 0.121, 0.7958, 0.6622], ["O", 0.9019, 0.719, 0.7119], ["Si", 0.1145, 0.1432, 0.6264], ["O", 0.757, 0.8752, 0.4855], ["O", 0.3813, 0.1601, 0.9043], ["N", 0.7766, 0.76, 0.9666], ["O", 0.4222, 0.2685, 0.5256], ["N", 0.4503, 0.6532, 0.9697], ["O", 0.8569, 0.7122, 0.7972], ["Si", 0.7065, 0.3346, 0.7124], ["O", 0.0474, 0.4804, 0.5925], ["O", 0.5649, 0.5768, 0.8946], ["Si", 0.5102, 0.4892, 0.6662], ["Si", 0.9966, 0.8487, 0.6934], ["N", 0.2805, 0.7774, 0.5855], ["N", 0.7486, 0.286, 0.465], ["O", 0.0519, 0.4605, 0.8941], ["Si", 0.4575, 0.3056, 0.9151], ["O", 0.7388, 0.4929, 0.7482], ["O", 0.9589, 0.6552, 0.4584], ["O", 0.6698, 0.444, 0.6728], ["Si", 0.1373, 0.8255, 0.6083], ["N", 0.539, 0.5021, 0.8094], ["O", 0.3619, 0.8313, 0.7525], ["Si", 0.4612, 0.1254, 0.7191], ["O", 0.7703, 0.5727, 0.5989], ["O", 0.9443, 0.1853, 0.9751], ["O", 0.4648, 0.3666, 0.6341], ["Si", 0.1956, 0.5096, 0.9147], ["O", 0.0462, 0.4291, 0.8107], ["Si", 0.7984, 0.0075, 0.5162], ["Si", 0.283, 0.1356, 0.8603], ["O", 0.9707, 0.9541, 0.9484], ["N", 0.2355, 0.2572, 0.6087], ["O", 0.3507, 0.7311, 0.8266], ["N", 0.0951, 0.1352, 0.6839], ["O", 0.8747, 0.5068, 0.5272], ["N", 0.8922, 0.9534, 0.6601], ["O", 0.2331, 0.4128, 0.4855], ["Si", 0.921, 0.8024, 0.9331], ["O", 0.413, 0.1212, 0.6675], ["O", 0.9143, 0.9741, 0.8245], ["O", 0.2456, 0.2356, 0.9786], ["N", 0.2319, 0.504, 0.662], ["O", 0.5154, 0.1467, 0.5917], ["O", 0.5591, 0.994, 0.7295], ["Si", 0.2483, 0.747, 0.7836], ["O", 0.5666, 0.8833, 0.8108], ["O", 0.6499, 0.0508, 0.9742], ["O", 0.2456, 0.7483, 0.4598], ["O", 0.5574, 0.262, 0.729], ["Si", 0.4372, 0.8645, 0.8438], ["N", 0.9715, 0.7551, 0.5893], ["Si", 0.4019, 0.2186, 0.6248], ["O", 0.917, 0.2384, 0.8535], ["Si", 0.2023, 0.4387, 0.6123], ["O", 0.8523, 0.4592, 0.9749], ["O", 0.0715, 0.9264, 0.7358], ["O", 0.5383, 0.6788, 0.5562], ["Si", 0.623, 0.4712, 0.8551], ["O", 0.9281, 0.0555, 0.4849], ["Si", 0.529, 0.8571, 0.7579], ["Si", 0.1602, 0.3182, 0.7912], ["O", 0.5744, 0.324, 0.8778], ["O", 0.9187, 0.7754, 0.8804], ["Si", 0.145, 0.0826, 0.7349], ["O", 0.1743, 0.0599, 0.4607], ["N", 0.4452, 0.5224, 0.7174], ["O", 0.7958, 0.4748, 0.8567], ["O", 0.274, 0.6495, 0.9026], ["Si", 0.7939, 0.6675, 0.7491], ["Si", 0.6419, 0.6758, 0.5991], ["Si", 0.4419, 0.6719, 0.9123], ["O", 0.655, 0.0974, 0.5184], ["Si", 0.7509, 0.4183, 0.5063], ["O", 0.1295, 0.9943, 0.602], ["Si", 0.9169, 0.1348, 0.6716], ["Si", 0.3578, 0.42, 0.5201], ["N", 0.3191, 0.4974, 0.5687], ["O", 0.6581, 0.3543, 0.5454], ["O", 0.0211, 0.3458, 0.4575], ["O", 0.2742, 0.2768, 0.8304], ["O", 0.2022, 0.6267, 0.7501], ["O", 0.1631, 0.5112, 0.973]]}, "structure_after_r2scan": {"lattice_angstrom": [[8.708, 4.354, 0.0], [-4.354, 8.708, 0.0], [0.0, 0.0, 29.995]], "sites_fractional": [["Si", 0.021, 0.0232, 0.4405], ["Si", 0.3095, 0.1033, 0.4314], ["Si", 0.1735, 0.3904, 0.4371], ["Si", 0.5304, 0.5102, 0.4385], ["Si", 0.3873, 0.7971, 0.433], ["Si", 0.6731, 0.8822, 0.4391], ["Si", 0.6061, 0.2044, 0.436], ["Si", 0.8908, 0.3018, 0.4298], ["Si", 0.8214, 0.606, 0.4321], ["Si", 0.1034, 0.7032, 0.4335], ["C", 0.2493, 0.2548, 0.399], ["C", 0.3491, 0.9489, 0.3972], ["C", 0.4537, 0.6457, 0.4007], ["C", 0.5541, 0.3561, 0.4008], ["C", 0.6566, 0.0465, 0.4028], ["C", 0.7468, 0.7498, 0.3999], ["C", 0.8525, 0.4554, 0.3956], ["C", 0.9505, 0.1497, 0.3984], ["C", 0.0477, 0.8596, 0.4022], ["C", 0.1515, 0.548, 0.4], ["Si", 0.1005, 0.201, 0.3624], ["Si", 0.1976, 0.902, 0.3629], ["Si", 0.3019, 0.5957, 0.3638], ["Si", 0.4008, 0.3046, 0.3639], ["Si", 0.5023, 0.9999, 0.3635], ["Si", 0.6001, 0.699, 0.3626], ["Si", 0.701, 0.4026, 0.362], ["Si", 0.8017, 0.0959, 0.3638], ["Si", 0.8996, 0.8047, 0.3643], ["Si", 0.0034, 0.5009, 0.3616], ["C", 0.15, 0.05, 0.3266], ["C", 0.45, 0.15, 0.3266], ["C", 0.35, 0.45, 0.3266], ["C", 0.65, 0.55, 0.3266], ["C", 0.55, 0.85, 0.3266], ["C", 0.85, 0.95, 0.3266], ["C", 0.75, 0.25, 0.3266], ["C", 0.05, 0.35, 0.3266], ["C", 0.95, 0.65, 0.3266], ["C", 0.25, 0.75, 0.3266], ["Si", 0.0, 0.0, 0.2903], ["Si", 0.3, 0.1, 0.2903], ["Si", 0.2, 0.4, 0.2903], ["Si", 0.5, 0.5, 0.2903], ["Si", 0.4, 0.8, 0.2903], ["Si", 0.7, 0.9, 0.2903], ["Si", 0.6, 0.2, 0.2903], ["Si", 0.9, 0.3, 0.2903], ["Si", 0.8, 0.6, 0.2903], ["Si", 0.1, 0.7, 0.2903], ["C", 0.25, 0.25, 0.254], ["C", 0.35, 0.95, 0.254], ["C", 0.45, 0.65, 0.254], ["C", 0.55, 0.35, 0.254], ["C", 0.65, 0.05, 0.254], ["C", 0.75, 0.75, 0.254], ["C", 0.85, 0.45, 0.254], ["C", 0.95, 0.15, 0.254], ["C", 0.05, 0.85, 0.254], ["C", 0.15, 0.55, 0.254], ["Si", 0.1, 0.2, 0.2177], ["Si", 0.2, 0.9, 0.2177], ["Si", 0.3, 0.6, 0.2177], ["Si", 0.4, 0.3, 0.2177], ["Si", 0.5, 1.0, 0.2177], ["Si", 0.6, 0.7, 0.2177], ["Si", 0.7, 0.4, 0.2177], ["Si", 0.8, 0.1, 0.2177], ["Si", 0.9, 0.8, 0.2177], ["Si", 1.0, 0.5, 0.2177], ["C", 0.15, 0.05, 0.1815], ["C", 0.45, 0.15, 0.1815], ["C", 0.35, 0.45, 0.1815], ["C", 0.65, 0.55, 0.1815], ["C", 0.55, 0.85, 0.1815], ["C", 0.85, 0.95, 0.1815], ["C", 0.75, 0.25, 0.1815], ["C", 0.05, 0.35, 0.1815], ["C", 0.95, 0.65, 0.1815], ["C", 0.25, 0.75, 0.1815], ["Si", 0.0, 0.0, 0.1452], ["Si", 0.3, 0.1, 0.1452], ["Si", 0.2, 0.4, 0.1452], ["Si", 0.5, 0.5, 0.1452], ["Si", 0.4, 0.8, 0.1452], ["Si", 0.7, 0.9, 0.1452], ["Si", 0.6, 0.2, 0.1452], ["Si", 0.9, 0.3, 0.1452], ["Si", 0.8, 0.6, 0.1452], ["Si", 0.1, 0.7, 0.1452], ["C", 0.25, 0.25, 0.1089], ["C", 0.35, 0.95, 0.1089], ["C", 0.45, 0.65, 0.1089], ["C", 0.55, 0.35, 0.1089], ["C", 0.65, 0.05, 0.1089], ["C", 0.75, 0.75, 0.1089], ["C", 0.85, 0.45, 0.1089], ["C", 0.95, 0.15, 0.1089], ["C", 0.05, 0.85, 0.1089], ["C", 0.15, 0.55, 0.1089], ["Si", 0.0983, 0.1967, 0.073], ["Si", 0.1954, 0.8964, 0.0712], ["Si", 0.3011, 0.5961, 0.0727], ["Si", 0.4029, 0.2961, 0.073], ["Si", 0.5018, 0.9972, 0.0724], ["Si", 0.6002, 0.6991, 0.0717], ["Si", 0.698, 0.4025, 0.0723], ["Si", 0.7984, 0.1024, 0.0725], ["Si", 0.9019, 0.8029, 0.0715], ["Si", 0.0002, 0.5003, 0.0743], ["C", 0.1417, 0.0449, 0.0342], ["C", 0.4503, 0.1448, 0.0367], ["C", 0.3542, 0.4457, 0.0369], ["C", 0.6491, 0.5507, 0.0341], ["C", 0.5524, 0.8477, 0.0351], ["C", 0.8493, 0.9555, 0.0352], ["C", 0.7455, 0.2541, 0.0365], ["C", 0.0493, 0.3513, 0.039], ["C", 0.9521, 0.6466, 0.0366], ["C", 0.2469, 0.7423, 0.0343], ["Si", 0.9816, 0.0312, 0.9961], ["Si", 0.2995, 0.0893, 0.0024], ["Si", 0.2065, 0.3764, 0.006], ["Si", 0.4996, 0.4956, 0.9971], ["Si", 0.4002, 0.7976, 0.0005], ["Si", 0.7025, 0.9021, 0.9985], ["Si", 0.5985, 0.1962, 0.9998], ["Si", 0.8948, 0.3167, 0.0033], ["Si", 0.8012, 0.6045, 0.9991], ["Si", 0.1044, 0.6671, 0.0001], ["Si", 0.9491, 0.3957, 0.8547], ["O", 0.2202, 0.3689, 0.7454], ["O", 0.4687, 0.4972, 0.4874], ["O", 0.7045, 0.803, 0.6153], ["Si", 0.9573, 0.8064, 0.8269], ["O", 0.3137, 0.0986, 0.7425], ["O", 0.0538, 0.7165, 0.952], ["O", 0.9599, 0.182, 0.6172], ["Si", 0.5739, 0.5501, 0.7598], ["Si", 0.9345, 0.5704, 0.5806], ["Si", 0.0084, 0.1046, 0.8307], ["O", 0.3626, 0.0024, 0.8373], ["O", 0.5062, 0.6146, 0.6308], ["Si", 0.2757, 0.5052, 0.7191], ["Si", 0.3975, 0.645, 0.5817], ["N", 0.6359, 0.7139, 0.7443], ["N", 0.0789, 0.1585, 0.7812], ["O", 0.5221, 0.8437, 0.4603], ["Si", 0.571, 0.2008, 0.546], ["O", 0.3273, 0.406, 0.9158], ["O", 0.8414, 0.9723, 0.5666], ["O", 0.4774, 0.8244, 0.896], ["N", 0.5359, 0.3351, 0.968], ["O", 0.1308, 0.0789, 0.8684], ["Si", 0.858, 0.8677, 0.6093], ["O", 0.3457, 0.9444, 0.9771], ["O", 0.4553, 0.1486, 0.454], ["O", 0.1162, 0.7911, 0.8122], ["O", 0.6964, 0.5465, 0.4663], ["N", 0.8173, 0.2202, 0.6995], ["O", 0.1285, 0.7829, 0.6621], ["O", 0.9115, 0.71, 0.7116], ["Si", 0.1198, 0.132, 0.6256], ["O", 0.7607, 0.8671, 0.4847], ["O", 0.3809, 0.1587, 0.9051], ["N", 0.7778, 0.7593, 0.9671], ["O", 0.4294, 0.2601, 0.5253], ["N", 0.4504, 0.6524, 0.9701], ["O", 0.8654, 0.7033, 0.7971], ["Si", 0.6992, 0.3313, 0.7073], ["O", 0.0593, 0.4734, 0.5983], ["O", 0.5676, 0.5701, 0.8968], ["Si", 0.4794, 0.4771, 0.6661], ["Si", 0.0041, 0.8403, 0.6928], ["N", 0.2868, 0.7643, 0.5845], ["N", 0.7514, 0.284, 0.4649], ["O", 0.0554, 0.4541, 0.8952], ["Si", 0.4598, 0.3033, 0.9152], ["O", 0.7465, 0.4888, 0.7474], ["O", 0.9606, 0.6543, 0.4585], ["O", 0.6511, 0.4507, 0.6736], ["Si", 0.1455, 0.8136, 0.6081], ["N", 0.5496, 0.5026, 0.8105], ["O", 0.3697, 0.8247, 0.7534], ["Si", 0.4632, 0.1155, 0.7179], ["O", 0.7791, 0.5541, 0.6014], ["O", 0.9446, 0.1838, 0.9757], ["O", 0.4813, 0.3441, 0.6319], ["Si", 0.1984, 0.5072, 0.9147], ["O", 0.048, 0.4233, 0.8117], ["Si", 0.8008, 0.9968, 0.5164], ["Si", 0.2876, 0.1307, 0.86], ["O", 0.9695, 0.9535, 0.9483], ["N", 0.2432, 0.2445, 0.6082], ["O", 0.3547, 0.7274, 0.8276], ["N", 0.0951, 0.1329, 0.683], ["O", 0.8836, 0.4953, 0.5291], ["N", 0.8993, 0.9441, 0.6596], ["O", 0.2402, 0.4038, 0.4853], ["Si", 0.922, 0.8014, 0.9327], ["O", 0.4164, 0.1008, 0.6662], ["O", 0.9165, 0.9681, 0.8243], ["O", 0.2453, 0.2355, 0.9794], ["N", 0.2796, 0.488, 0.6619], ["O", 0.5196, 0.1245, 0.5897], ["O", 0.5641, 0.9894, 0.7308], ["Si", 0.2541, 0.7437, 0.784], ["O", 0.5746, 0.8757, 0.8117], ["O", 0.6507, 0.0502, 0.975], ["O", 0.2468, 0.7475, 0.4594], ["O", 0.5542, 0.2551, 0.726], ["Si", 0.4438, 0.8602, 0.8439], ["N", 0.9774, 0.7429, 0.5901], ["Si", 0.4099, 0.1997, 0.6237], ["O", 0.9233, 0.2306, 0.8545], ["Si", 0.2181, 0.425, 0.6122], ["O", 0.8525, 0.4575, 0.9756], ["O", 0.0781, 0.9207, 0.7348], ["O", 0.5512, 0.664, 0.5567], ["Si", 0.6284, 0.4674, 0.8563], ["O", 0.9307, 0.0475, 0.4856], ["Si", 0.5376, 0.8508, 0.7585], ["Si", 0.1601, 0.3125, 0.7913], ["O", 0.5772, 0.3195, 0.8784], ["O", 0.9225, 0.7717, 0.8803], ["Si", 0.1468, 0.0783, 0.7337], ["O", 0.1747, 0.0598, 0.4602], ["N", 0.4492, 0.5178, 0.7215], ["O", 0.8009, 0.4678, 0.8601], ["O", 0.2757, 0.6477, 0.9031], ["Si", 0.8015, 0.66, 0.7485], ["Si", 0.6486, 0.6555, 0.6014], ["Si", 0.4446, 0.6685, 0.9123], ["O", 0.6603, 0.0909, 0.5165], ["Si", 0.757, 0.4107, 0.5079], ["O", 0.1389, 0.9825, 0.6022], ["Si", 0.9179, 0.1288, 0.6688], ["Si", 0.3641, 0.4113, 0.5203], ["N", 0.3276, 0.4872, 0.5689], ["O", 0.6648, 0.3431, 0.5463], ["O", 0.0247, 0.3453, 0.4572], ["O", 0.2752, 0.2726, 0.8305], ["O", 0.2029, 0.6242, 0.7505], ["O", 0.1638, 0.5117, 0.9732]]}, "definitions": "The barrier for holes is the channel's valence edge less the insulator's, and that for electrons is the insulator's conduction edge less the channel's. By our own rule, the glass's valence edge passes over one filled level for every 20 anions, which in oxides usually puts it 0.2 to 0.7 eV under the highest, and with nitrogen can put it further. Its conduction edge passes over up to as many empty levels that are spread over fewer than ten atoms.", "run_times": ["r²SCAN and HSE06 on the channel's crystal in our DFT code (8 atoms): 9 s on 16 vCPUs (AMD EPYC).", "melt, quench and vibrations of the glass with PET-MAD, 6 runs (121 atoms): 1,526 to 1,768 s each on 4 vCPUs (Intel Xeon).", "r²SCAN relaxation of the glass in our DFT code, 6 runs (121 atoms): 119 to 493 s each on 16 vCPUs (AMD EPYC, Intel Xeon).", "levels of the glass in our DFT code, once with HSE06 and twice with dielectric-dependent PBE0, 6 runs (121 atoms): 172 to 542 s each on 16 vCPUs (AMD EPYC, Intel Xeon).", "melt and quench of the insulator on the channel with PET-MAD, 10 runs (244 atoms): 633 to 1,886 s each on 16 vCPUs (AMD EPYC, Intel Xeon).", "r²SCAN relaxation of the stack in our DFT code, 10 runs (244 atoms): 61 to 197 s each on 16 vCPUs (AMD EPYC, Intel Xeon)."]}